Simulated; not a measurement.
{"series": "PtF* + H* → Pt* + HF*, on the clean faces of conductors", "what_changes": "the face", "about": "These values are gathered from the members' own records, and the series may have further members that aren't given here. A pair of members is compared in the methods that have both. The methods disagree on it if two put it in opposite orders, each by more than any stated margin, and it's otherwise too close to tell if one is within that margin. Signs are counted likewise. A percentage is null where the mean size is within the margin. Agreement between methods doesn't show that they're right.", "quantities": [{"quantity": "the reaction's energy, in eV", "methods_and_checks": ["Plane-wave PAW DFT. rev-vdW-DF2 made the structures and vibrations, from starts that learned potentials proposed, and r²SCAN+rVV10, optB88-vdW and RPBE are single points on those structures. optB88-vdW is close kin to rev-vdW-DF2, so their agreement shows little, and RPBE has no dispersion, so it binds large fragments too weakly. A star marks what is adsorbed. Each fragment is alone in its cell on a clean face, where a film that grows is crowded and rough. Energies are electronic, with no zero-point energy unless they say so. Against 9 binding energies of H, O and small molecules on Ru, Rh and Ir, derived from measurements, the mean absolute error was 0.33 eV (29% of the mean size) in rev-vdW-DF2, 0.49 (43%) in r²SCAN+rVV10, 0.33 (29%) in optB88-vdW and 0.29 (25%) in RPBE. In rev-vdW-DF2, all of them were too strong. RPBE's error is mostly that of NH₃ and two alkanes, which it binds too weakly or not at all. In rev-vdW-DF2, 7 differences between them of over 0.2 eV (0.61 on average) were 25% off, and 100% had the right sign. So rev-vdW-DF2 missed our pass mark (0.2 eV and 25%, with differences under 50% off and 85% right in sign). Trends between faces are barely tested. No measured case had a halogen, a precursor or a large ligand, or was on Mo or a compound. In all 26 whole reactions that were checked against tabulated enthalpies (of metal halides, carbonyls and RuO₄), all four methods put the way from the gaseous precursor to the film too far uphill, by a mean 1.6 to 1.9 eV a molecule (47% to 57% of the mean size). Their spread doesn't show this error, and how it's shared among the steps is unknown."], "members": [{"member": "Pt(111)", "rev-vdW-DF2": 0.43, "r²SCAN+rVV10": 0.52, "optB88-vdW": 0.38, "RPBE": 0.33}, {"member": "PtSi(011)", "rev-vdW-DF2": 0.61, "r²SCAN+rVV10": 0.85, "optB88-vdW": 0.63, "RPBE": 0.89}], "agreement": {"margin": 0.05, "all methods but RPBE": {"on_each_member's_sign": {"agree": 2, "disagree": 0}, "on_each_pair's_order": {"agree": 1, "disagree": 0}}, "all methods": {"on_each_member's_sign": {"agree": 2, "disagree": 0}, "on_each_pair's_order": {"agree": 1, "disagree": 0}}, "r²SCAN+rVV10 against rev-vdW-DF2": {"on_each_member's_sign": {"agree": 2, "disagree": 0}, "on_each_pair's_order": {"agree": 1, "disagree": 0}, "mean_difference": 0.165, "mean_absolute_difference_as_percent_of_the_mean_size": 31.7, "mean_absolute_difference_in_changes_between_members_as_percent_of_their_mean_size": 83.3}, "optB88-vdW against rev-vdW-DF2": {"on_each_member's_sign": {"agree": 2, "disagree": 0}, "on_each_pair's_order": {"agree": 1, "disagree": 0}, "mean_difference": -0.015, "mean_absolute_difference_as_percent_of_the_mean_size": 6.7, "mean_absolute_difference_in_changes_between_members_as_percent_of_their_mean_size": 38.9}, "RPBE against rev-vdW-DF2": {"on_each_member's_sign": {"agree": 2, "disagree": 0}, "on_each_pair's_order": {"agree": 1, "disagree": 0}, "mean_difference": 0.09, "mean_absolute_difference_as_percent_of_the_mean_size": 36.5, "mean_absolute_difference_in_changes_between_members_as_percent_of_their_mean_size": 211.1}}}, {"quantity": "the barrier, as the rise from the reactants to the highest of them, the top and the products, in eV", "methods_and_checks": ["Plane-wave PAW DFT. rev-vdW-DF2 made the structures and vibrations, from starts that learned potentials proposed, and r²SCAN+rVV10, optB88-vdW and RPBE are single points on those structures. optB88-vdW is close kin to rev-vdW-DF2, so their agreement shows little, and RPBE has no dispersion, so it binds large fragments too weakly. A star marks what is adsorbed. Each fragment is alone in its cell on a clean face, where a film that grows is crowded and rough. Energies are electronic, with no zero-point energy unless they say so. Against 15 barriers of small molecules on Ru, Rh, Ir and NiAl, derived from measurements (three are those of functionals that match molecular beams, one of them RPBE), the mean absolute error was 0.41 eV (46% of the mean size) in rev-vdW-DF2, 0.50 (55%) in r²SCAN+rVV10, 0.35 (39%) in optB88-vdW and 0.16 (18%) in RPBE. On average rev-vdW-DF2 put the 7 from the gas 0.56 eV (77%) too low, the 5 splittings on the surface 0.29 eV (31%) too low and the 3 recombinations 0.28 eV (22%) too high. In rev-vdW-DF2, 29 differences between them of over 0.2 eV (0.87 on average) were 58% off, and 86% had the right sign. So rev-vdW-DF2 missed our pass mark (0.2 eV and 25%, with differences under 50% off and 85% right in sign). RPBE met it. Trends between faces are barely tested. No measured case had a halogen, a precursor or a large ligand, or was on Mo or a silicide. In all 26 whole reactions that were checked against tabulated enthalpies (of metal halides, carbonyls and RuO₄), all four methods put the way from the gaseous precursor to the film too far uphill, by a mean 1.6 to 1.9 eV a molecule (47% to 57% of the mean size). Their spread doesn't show this error, and how it's shared among the steps is unknown."], "members": [{"member": "Pt(111)", "rev-vdW-DF2": 0.51, "r²SCAN+rVV10": 0.56, "optB88-vdW": 0.44, "RPBE": 0.6}, {"member": "PtSi(011)", "rev-vdW-DF2": 1.32, "r²SCAN+rVV10": 1.55, "optB88-vdW": 1.31, "RPBE": 1.62}], "agreement": {"margin": 0.05, "all methods but RPBE": {"on_each_member's_sign": {"agree": 2, "disagree": 0}, "on_each_pair's_order": {"agree": 1, "disagree": 0}}, "all methods": {"on_each_member's_sign": {"agree": 2, "disagree": 0}, "on_each_pair's_order": {"agree": 1, "disagree": 0}}, "r²SCAN+rVV10 against rev-vdW-DF2": {"on_each_member's_sign": {"agree": 2, "disagree": 0}, "on_each_pair's_order": {"agree": 1, "disagree": 0}, "mean_difference": 0.14, "mean_absolute_difference_as_percent_of_the_mean_size": 15.3, "mean_absolute_difference_in_changes_between_members_as_percent_of_their_mean_size": 22.2}, "optB88-vdW against rev-vdW-DF2": {"on_each_member's_sign": {"agree": 2, "disagree": 0}, "on_each_pair's_order": {"agree": 1, "disagree": 0}, "mean_difference": -0.04, "mean_absolute_difference_as_percent_of_the_mean_size": 4.4, "mean_absolute_difference_in_changes_between_members_as_percent_of_their_mean_size": 7.4}, "RPBE against rev-vdW-DF2": {"on_each_member's_sign": {"agree": 2, "disagree": 0}, "on_each_pair's_order": {"agree": 1, "disagree": 0}, "mean_difference": 0.195, "mean_absolute_difference_as_percent_of_the_mean_size": 21.3, "mean_absolute_difference_in_changes_between_members_as_percent_of_their_mean_size": 25.9}}}]}